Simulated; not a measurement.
{"formula": "Cd5TeS4", "space_group": "I-4m2", "property": "self-trapping of a carrier as a small polaron", "of": {"carrier": "hole"}, "method": {"name": "r²SCAN+rVV10 supercell at one k-point, searched from several distortions in PBEsol, with the carrier's self-interaction avoided by taking its energy from an orbital of the distorted, neutral cell and its forces from a run with a twentieth of it", "program": "VASP 6.6.1, with our DFT code for the permittivities", "known_error": "In 34 cases in oxides and halides, of which only three were free holes, it agreed with measurement on whether a carrier traps itself."}, "notes": ["Only a few of the crystal's bonds and sites were distorted, so a trap elsewhere isn't ruled out.", "The values leave out spin–orbit coupling.", "The remaining notes are on the crystal's structure and ground state.", "Without spin–orbit coupling, a narrow gap in r²SCAN+rVV10 of a compound of Sb, Te, Hg or Tl can be too wide as well as too narrow.", "With spin–orbit coupling a gap in r²SCAN+rVV10 is usually too narrow, so it needn't be nearer the real one than the gap without."], "caution": "The crystal's structure or ground state is in some doubt; see the notes after the results.", "values": {"trapping_energy_eV": 0.0}, "structure": {"cell": {"a": 4.256, "c": 29.538}, "sites": [["Cd", "2a", 0, 0, 0], ["Cd", "4e", 0, 0, 0.1896], ["Cd", "4e", 0, 0, 0.4056], ["Te", "2c", 0, 0.5, 0.25], ["S", "4f", 0, 0.5, 0.0472], ["S", "4f", 0, 0.5, 0.6418]], "relaxed_in": "r²SCAN+rVV10", "starting_structure": "a calculated one from the Materials Project"}, "ground_state": {"method": "r²SCAN+rVV10", "program": "our DFT code", "energy_above_hull_meV_per_atom": 23, "magnetic_order": "none"}, "notes_on_the_results": {"notes": ["The supercell has 50 atoms, and its images lie 9.5 Å apart. In that cell, at one mean-value k-point, away from Γ, VASP relaxed five starting distortions with PBEsol, in which none bound the hole, and then the likeliest of them with r²SCAN+rVV10. In r²SCAN+rVV10, at that k-point, the undistorted cell's highest filled orbital is 76% on Te and 19% on Cd, counting only what lies within spheres about the atoms.", "No self-trapped hole was found. From the likeliest starting structure it spread too far to count as localised in both functionals, even when the forces that it exerts on the atoms were artificially increased. So the trapping energy is given as 0. A large polaron, wider than the cell, isn't ruled out.", "A starting distortion around a single atom was calculated for Te, S and Cd. A lower state may have been missed, since the starting structures covered one of the three sites of Cd. The valence-band top is mixed with Cd's 4d levels, which r²SCAN+rVV10 puts too high. That favours a free hole, so a hole that would trap itself may have been missed.", "The remaining notes are on the crystal's structure and ground state.", "Learned potentials relaxed some other structures of this formula and put them higher, and DFT didn't calculate them, so one may still be lower."]}, "run_times": {"this_property": ["Our DFT code, r²SCAN single point, 2 runs (10 atoms): 16 s (49 k-points) and 19 s (144 k-points) on 4 vCPUs.", "Our DFT code, r²SCAN single point with band energies, 2 runs (10 atoms, 100 k-points): 25 s (bands at 16 k-points) and 37 s (bands at 75 k-points) on 4 vCPUs (AMD EPYC).", "Our DFT code, r²SCAN DFPT Γ-point phonons, permittivity and Born charges with their ground state (10 atoms, 100 k-points, 675-point k-mesh for the density and further k-points of its own for the field's response): 9 s on one H100 GPU.", "pydefect, finite-size charge corrections: 3 s on 4 vCPUs (AMD EPYC)."]}}